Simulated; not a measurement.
{"formula": "K2MnGeTe4", "space_group": "I-42m", "property": "band gap", "method": {"name": "HSE06, without phonons or spin–orbit coupling, but for the values that name the coupling", "program": "dft", "known_error": "In our tests on eight chalcogenides of divalent manganese, HSE06 missed the measured gap by 0.3 eV on average, and was about 1 eV too narrow in the one oxide."}, "notes": ["Whether the gap is direct is judged in the zone of the magnetic cell, which is twice as large as the crystal's primitive cell and folds its bands.", "That is with the moments along c, and is only an estimate, since a magnet's band edges may be other states in the two methods.", "The remaining notes are on the crystal's structure and ground state.", "r²SCAN+rVV10 can choose the wrong magnetic order, or give one to a crystal that really has none."], "structure": {"cell": {"a": 8.522, "c": 7.056}, "sites": [["K", "4c", 0, 0.5, 0], ["Mn", "2a", 0, 0, 0], ["Ge", "2b", 0, 0, 0.5], ["Te", "8i", 0.1685, 0.1685, 0.2668]], "relaxed_in": "r²SCAN+rVV10", "starting_structure": "a calculated one from the Alexandria database"}, "values": {"band_gap_eV": 1.21, "gap_type": "indirect", "least_direct_gap_eV": 1.42, "band_gap_with_spin_orbit_eV": 1.09}, "ground_state": {"method": "r²SCAN+rVV10", "program": "dft", "energy_above_hull_meV_per_atom": 0, "band_gap_eV": 0.72, "band_gap_with_spin_orbit_eV": 0.6, "magnetic_order": "antiferromagnetic"}, "notes_on_the_results": {"notes": ["The gap with spin–orbit coupling is HSE06's, less the 0.12 eV that the coupling takes from the gap in r²SCAN+rVV10 on this structure."]}, "run_times": {"this_property": ["HSE06 single point with band energies (16 atoms, 16 k-points, bands at 4 k-points, spin-polarised): 2.8 min on 16 vCPUs (Intel Xeon).", "PBEsol+U single point (16 atoms, 9 k-points, spin-polarised): 17 s on 4 vCPUs (Intel Xeon).", "HSE06 single point (16 atoms, 16 k-points, spin-polarised): 64 s on 16 vCPUs (Intel Xeon).", "Together these used 63 vCPU-minutes."]}}